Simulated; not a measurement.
{"formula": "TiW4Cr", "space_group": "C2/m", "property": "electric field gradients and quadrupole couplings", "method": {"name": "r²SCAN", "program": "dft", "known_error": "In our tests on 74 crystals, 83 quadrupole couplings of various elements lay typically 10% from the measured ones, and within 25% four times in five, though small ones can be far off."}, "notes": ["The gradients are for atoms at rest. Vzz is the tensor's principal value of largest size. A coupling is the size of eQVzz/h, for the isotope's tabulated quadrupole moment Q (Stone, IAEA, INDC(NDS)-0833, 2021). A site's number counts its element's sites in the structure's order.", "Spin–orbit coupling is left out, which can move the gradients at and beside W. In our tests it moved some heavy elements' by next to nothing, and Bi's in Bi₂Se₃ by over half.", "We haven't compared a gradient at W1 and W2 with measurement, so the known error doesn't cover it.", "The remaining notes are on the crystal's structure and ground state.", "r²SCAN puts the magnetic metals Cr, Fe and Co too low in energy beside many of their compounds, so one that has been made can seem unstable, most of all where that element is among its competing phases."], "caution": "Some of these results are doubtful; see the notes after them.", "values": {"sites": {"Ti": {"Vzz_1e21_V_per_m2": -0.27, "asymmetry": 0.23, "Vzz_axis": "at 83° to its shortest bond (to Cr)", "isotope": "49Ti", "quadrupole_coupling_size_MHz": 1.6, "highest_NQR_line_MHz": 0.34}, "W1": {"Vzz_1e21_V_per_m2": 4.91, "asymmetry": 0.63}, "W2": {"Vzz_1e21_V_per_m2": 4.65, "asymmetry": 0.01}, "Cr": {"Vzz_1e21_V_per_m2": -0.25, "asymmetry": 0.78, "isotope": "53Cr", "quadrupole_coupling_size_MHz": 0.905, "highest_NQR_line_MHz": 0.496}}}, "structure": {"cell": {"a": 9.368, "b": 4.399, "c": 5.393, "beta": 125.03}, "sites": [["Ti", "2a", 0, 0, 0], ["W", "4i", 0.3278, 0, 0.6615], ["W", "4i", 0.3387, 0, 0.1707], ["Cr", "2c", 0, 0, 0.5]], "relaxed_in": "r²SCAN", "starting_structure": "a calculated one from the Alexandria database"}, "ground_state": {"method": "r²SCAN", "program": "dft", "energy_above_hull_meV_per_atom": 89, "magnetic_order": "none"}, "notes_on_the_results": {"notes": ["At Ti, a coarser mesh of k-points changes the gradient by 8%.", "At W1, W2 and Cr, a coarser mesh of k-points may change the gradient by up to a quarter, or by 0.04 × 10²¹ V/m² where it is small."]}, "run_times": {"this_property": ["r²SCAN single point with electric field gradients, 2 runs (6 atoms): 13 s (2,025 k-points) and 34 s (4,500 k-points) on 16 vCPUs (AMD EPYC)."]}}